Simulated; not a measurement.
{"formula": "CdBeSe2", "space_group": "Pna2_1", "property": "self-trapping of a carrier as a small polaron", "of": {"carrier": "hole"}, "method": {"name": "r²SCAN supercell at one k-point, searched from several distortions in PBEsol, with the carrier's self-interaction avoided by taking its energy from an orbital of the distorted, neutral cell and its forces from a run with a twentieth of it", "program": "VASP 6.6.1, with our DFT code for the permittivities", "known_error": "In 34 cases in oxides and halides, of which only three were free holes, it agreed with measurement on whether a carrier traps itself."}, "notes": ["A starting distortion around a single atom was calculated for Se, and for no other element.", "The remaining notes are on the crystal's structure and ground state.", "The gap in r²SCAN is typically 20 to 30% too narrow, by our tests."], "structure": {"cell": {"a": 6.785, "b": 8.032, "c": 6.525}, "sites": [["Cd", "4a", 0.0887, 0.1227, 0], ["Be", "4a", 0.0719, 0.6258, 0.0014], ["Se", "4a", 0.0534, 0.5982, 0.6575], ["Se", "4a", 0.109, 0.1518, 0.5961]], "relaxed_in": "r²SCAN", "starting_structure": "a calculated one from the Alexandria database"}, "values": {"trapping_energy_eV": 0.0}, "ground_state": {"method": "r²SCAN", "program": "our DFT code", "energy_above_hull_meV_per_atom": 26, "magnetic_order": "none"}, "notes_on_the_results": {"notes": ["The supercell has 64 atoms, and its images lie 12.4 Å apart. In that cell, at one mean-value k-point, away from Γ, VASP relaxed four starting distortions with PBEsol, in which none bound the hole, and then the likeliest of them with r²SCAN. In r²SCAN, at that k-point, the undistorted cell's highest filled orbital is 87% on Se and 8% on Cd, counting only what lies within spheres about the atoms.", "No self-trapped hole was found. From the likeliest starting structure it spread too far to count as localised in both functionals, even when the forces that it exerts on the atoms were artificially increased. So the trapping energy is given as 0. A large polaron, wider than the cell, isn't ruled out."]}, "run_times": {"this_property": ["Our DFT code, r²SCAN single point (16 atoms, 36 k-points): 16 s on 4 vCPUs (AMD EPYC).", "Our DFT code, r²SCAN DFPT Γ-point phonons, permittivity and Born charges with their ground state (16 atoms, 48 k-points, further k-points of its own for the field's response): 2.9 min on 16 vCPUs (AMD EPYC)."]}}